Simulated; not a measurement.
{"formula": "Y2AgZn5", "space_group": "Cmcm", "property": "relaxed structure and formation energy", "method": {"name": "r²SCAN", "program": "dft", "known_error": "On alloys and other crystals with few anions or none in our tests, it missed measured formation enthalpies by 0.05 eV per atom and volumes by 1.5% on average. Its competing phases and elements may have used any of our builds. Put on one zero, their energies agreed within 0.13 meV per atom in nine of ten, but about one magnetic run in fifty ended in another state."}, "notes": ["A learned potential took the relaxation's first steps, and DFT finished it. No distortion of lower symmetry was looked for, except any that an order of spins or orbitals brings, so the crystal may be unstable against one.", "The hull is built from a list of measured and predicted phases of these elements, in the same method. Most of those were relaxed by a learned potential and then loosely by DFT, which in a few left the potential's cell as it was.", "In our tests the cohesive energies of 22 transition metals missed by 0.4 eV per atom on average, and a compound carries its elements' errors in proportion.", "The states at the Fermi level are averaged over about 0.1 eV.", "A label such as Y1 counts that element's sites, in the structure's order.", "The formation energy is relative to hcp Y (ferromagnetic in r²SCAN, unlike the real metal; the moments lower that metal by about 40 meV per Y atom), fcc Ag and hcp Zn.", "Our list of phases has no other structure of this formula, so none was compared."], "values": {"formation_energy_eV_per_atom": -0.352, "energy_above_hull_meV_per_atom": 38, "cohesive_energy_eV_per_atom": 2.66, "band_gap_eV": 0.0, "states_at_fermi_level_per_eV_per_atom": 0.49, "unenhanced_sommerfeld_coefficient_mJ_per_K2_per_mol_of_atoms": 1.14, "density_g_per_cm3": 6.71, "volume_Å3_per_atom": 18.96, "magnetic_order": "none", "dimensions_of_bonding": 3, "is_polar": false, "nearest_neighbours_Å": {"Zn–Zn": 2.47, "Ag–Zn": 2.55, "Y–Zn": 3.04}, "neighbours": {"Y1": "10 Zn (2 at 3.16, 4 at 3.23 and 4 at 3.52 Å) and 4 Ag at 3.19 Å", "Y2": "13 Zn at 3.04 to 3.41 Å and 2 Ag at 3.15 Å", "Ag": "3 Zn (1 at 2.55 and 2 at 2.61 Å) and 6 Y (2 at 3.15 and 4 at 3.19 Å)", "Zn1": "6 Zn (2 at 2.52 and 4 at 2.78 Å), 1 Ag at 2.55 Å and 5 Y (1 at 3.13 and 4 at 3.52 Å)", "Zn2": "6 Zn at 2.47 to 2.78 Å and 4 Y (2 at 3.08, 1 at 3.16 and 1 at 3.21 Å)", "Zn3": "4 Zn (2 at 2.47, 1 at 2.52 and 1 at 2.70 Å), 1 Ag at 2.61 Å and 5 Y (2 at 3.04, 2 at 3.23 and 1 at 3.41 Å)"}, "shortest_distances_of_other_pairs_Å": {"Y–Y": 3.88}, "lowest_mixture_of_other_formulas": [{"formula": "YZn3", "space_group": "Pnma", "share_of_atoms": 0.625, "formation_energy_eV_per_atom": -0.407, "structure_is_from": "the Materials Project"}, {"formula": "Y2Ag4Zn3", "space_group": "Fmmm", "share_of_atoms": 0.281, "formation_energy_eV_per_atom": -0.333, "structure_is_from": "Alexandria"}, {"formula": "YZn2", "space_group": "Imma", "share_of_atoms": 0.094, "formation_energy_eV_per_atom": -0.453, "structure_is_by_analogy": true}], "energy_above_that_mixture_meV_per_atom": 38}, "structure": {"cell": {"a": 4.227, "b": 16.037, "c": 8.949}, "sites": [["Y", "4a", 0, 0, 0], ["Y", "4c", 0, 0.1976, 0.25], ["Ag", "4c", 0, 0.5521, 0.25], ["Zn", "4c", 0, 0.393, 0.25], ["Zn", "8f", 0, 0.1873, 0.6087], ["Zn", "8f", 0, 0.3481, 0.5198]], "relaxed_in": "r²SCAN", "before_relaxation": {"source": "a calculated one from the Alexandria database", "space_group": "Cmcm", "cell": {"a": 4.289, "b": 16.234, "c": 8.974}, "sites": [["Y", "4a", 0, 0, 0], ["Y", "4c", 0, 0.1967, 0.25], ["Ag", "4c", 0, 0.5503, 0.25], ["Zn", "4c", 0, 0.3922, 0.25], ["Zn", "8f", 0, 0.1889, 0.6068], ["Zn", "8f", 0, 0.3493, 0.5218]]}}, "notes_on_the_results": {"notes": ["No lower state came from starting with parallel or opposed spins."]}, "run_times": {"relaxation_and_ground_state": ["The learned potential PET-MAD, first guess at the structure, which DFT may not use (16 atoms): 18 s on 4 vCPUs (AMD EPYC).", "r²SCAN single point, 3 runs (16 atoms): from 12 s (144 k-points, light settings) to 38 s (40 k-points, spin-polarised) on 4 vCPUs, summing to 64 s.", "r²SCAN single point, 9 runs: from 7 s (16 atoms, 270 k-points) to 51 s (32 atoms, 72 k-points, spin-polarised, light settings) on 16 vCPUs, summing to 2.9 min.", "r²SCAN relaxation, 2 runs (16 atoms): 14 s (144 k-points, 5 steps) and 18 s (270 k-points, 4 steps) on 16 vCPUs (AMD EPYC).", "r²SCAN single point with band energies (16 atoms, 160 k-points, bands at 133 k-points): 13 s on 16 vCPUs (AMD EPYC).", "Together these used 63 vCPU-minutes."]}}